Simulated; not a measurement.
{"step": "H2O* + Cl* → HCl* + OH*", "face": "HfSi(210)", "about": "Part of a network of reactions for the thermal atomic layer deposition of HfSi on itself. The slab was cut from the crystal at rev-vdW-DF2's lattice (a = 6.878, b = 3.778, c = 5.234 Å), and is 6.0 Å thick, with its lowest 42% of atoms held and Si outermost. In rev-vdW-DF2 it had the lowest surface energy of 39 endings of 9 low-index faces that aren't polar, each in its smallest cell, at chemical potentials midway between those of the film's equilibria with its two neighbouring solids. In rev-vdW-DF2's tests of this slab with Cl, CO and an adatom, a finer k-mesh than the energies' moved an energy of adsorption by up to 0.004 eV (0.2%), a wider cell (where the site was the same) by 0.009 eV (0.5%), and more held layers by 0.07 eV (4.1%), where the percentages are of those energies' mean size.", "method": "Plane-wave PAW DFT in our DFT code. rev-vdW-DF2 made the structures and vibrations, from starts that learned potentials proposed, and r²SCAN+rVV10, optB88-vdW and RPBE are single points on those structures. optB88-vdW is close kin to rev-vdW-DF2, so their agreement shows little, and RPBE has no dispersion, so it binds large fragments too weakly. A star marks what is adsorbed. Each fragment is alone in its cell on a clean face, where a film that grows is crowded and rough. Energies are electronic, with no zero-point energy unless they say so. The slab is Hf24Si24, with its lowest 20 atoms held, in a cell of 1.07 nm² by 22.5 Å, with a dipole correction. Its k-mesh is 2×2 shifted for structures and 3×3 for energies, which are extrapolated from a Gaussian smearing of 0.2 eV. Each energy had a search for lower electronic states. rev-vdW-DF2's also tested for a magnet, and the other methods have spin only where it found one. Wavenumbers are with the slab held still, so by the reduced mass the stretch of a bond to one of its atoms is too low, by up to about half where that atom is much the lighter. Reactants and products are each at their lowest found, and apart, from runs that aren't among those timed here. Atoms count as bonded within 1.22 times the sum of their covalent radii plus 0.1 Å, and hollows of different stacking aren't told apart.", "search": "The learned potential PET-MAD began 36 scans and 80 guesses with the bonds half made, and refined the lowest, which it also tried at 24 other places. Another learned potential climbed from 32 copies of the lowest tops. DFT tried 3 of the lowest paths, and a lower one may exist. Moves between sites and conformers are taken to be faster than the step. One calculator jumped between all these structures, which is the likely cause of any warning on its trajectory's energy.", "known_errors": ["Against 15 barriers of small molecules on Ru, Rh, Ir and NiAl, derived from measurements (three are those of functionals that match molecular beams, one of them RPBE), the mean absolute error was 0.41 eV (46% of the mean size) in rev-vdW-DF2, 0.50 (55%) in r²SCAN+rVV10, 0.35 (39%) in optB88-vdW and 0.16 (18%) in RPBE. On average rev-vdW-DF2 put the 7 from the gas 0.56 eV (77%) too low, the 5 splittings on the surface 0.29 eV (31%) too low and the 3 recombinations 0.28 eV (22%) too high. In rev-vdW-DF2, 29 differences between them of over 0.2 eV (0.87 on average) were 58% off, and 86% had the right sign. So rev-vdW-DF2 missed our pass mark (0.2 eV and 25%, with differences under 50% off and 85% right in sign). RPBE met it. Trends between faces are barely tested. No measured case had a halogen, a precursor or a large ligand, or was on Mo or a silicide.", "A random 162 steps were searched again on PET-MAD alone, about three times as hard and from another seed. In rev-vdW-DF2 its top was over 0.1 eV lower (about 14% of a typical barrier) in 24, and that much higher in 11. Only 10 of the lower ones were converged saddles that lead to the products, and those were at most 0.5 eV lower.", "As a test of the program alone, VASP made r²SCAN+rVV10 single points on the same structures for 1099 steps of smaller fragments without spin. Its barriers differed from our DFT code's by a mean 0.004 eV (0.6% of their mean size), and by at most 0.03."], "outcome": "In DFT a rough band between a minimum of the reactants and one of the products showed no saddle above both, so the top is the highest minimum on it.", "top_above_the_reactants_eV": {"rev-vdW-DF2": 1.16, "r²SCAN+rVV10": 1.29, "optB88-vdW": 1.14, "RPBE": 1.11, "range": "0.18 eV, 15% of their mean size (0.15 eV without RPBE)"}, "rates": {"about": "By transition-state theory, at kT/h over the highest in free energy of the top and the two sides, with no tunnelling, diffusion or count of equivalent paths. Where two fragments meet, a constant is per site, and is to be multiplied by both coverages. The adsorbate's atoms vibrate harmonically on a rigid slab, with imaginary modes and those under 50 cm⁻¹ raised to that, which understates the entropy of what is loosely bound.", "°C": [200, 300, 400], "forward": {"rev-vdW-DF2_zero_point_change_to_the_top_eV": -0.16, "rev-vdW-DF2_prefactor_over_the_top_at_300_°C_per_s": "5.7e+13", "log10_rate_constant_per_s": {"rev-vdW-DF2": [2.9, 4.9, 6.3], "r²SCAN+rVV10": [1.5, 3.7, 5.4], "optB88-vdW": [3.1, 5.1, 6.5], "RPBE": [3.5, 5.4, 6.7], "range": [2.0, 1.7, 1.3], "range_without_RPBE": [1.6, 1.4, 1.1]}}}, "in_rev-vdW-DF2": {"apart": {"H2O*": "O to 1 Hf", "Cl*": "Cl to 1 Hf", "OH*": "O to 1 Hf"}, "along_the_path": {"before": {"eV_against_the_top_on_the_structures_mesh": -1.04, "parting_O1–H2_Å": 0.99, "forming_H2–Cl4_Å": 2.31, "bonded": "O to 1 Hf; Cl to 2 Hf"}, "top": {"eV_against_the_top_on_the_structures_mesh": 0.0, "parting_O1–H2_Å": 3.1, "forming_H2–Cl4_Å": 1.34, "bonded": "O to 1 Hf"}, "after": {"eV_against_the_top_on_the_structures_mesh": 0.0, "parting_O1–H2_Å": 3.1, "forming_H2–Cl4_Å": 1.34, "bonded": "O to 1 Hf"}}, "at_the_top": {"bonds_to_the_slab_Å": {"O1–Hf(s)": [1.91]}, "own_bonds_Å": {"O1–H3": 0.97, "H2–Cl4": 1.34}, "bader_charge_e": -0.74, "bader_charges_e": {"O1": -1.19, "H2": 0.24, "H3": 0.59, "Cl4": -0.38}, "work_function_eV": {"clean": 4.4, "with_it": 4.59}, "d_band_centre_of_the_bonded_atoms_when_clean_eV": 1.36, "largest_move_of_a_slab_atom_Å": 0.38, "wavenumbers_cm-1": "19 37 77 94 137 223 289 362 420 628 2125 3783", "structure_Å": "O1 0.00 0.00 1.85; H2 1.63 2.63 1.78; H3 0.11 0.41 2.72; Cl4 0.93 3.25 2.75; Hf(s) -0.04 0.05 -0.06"}}, "notes": ["HCl* has no energy, as it relaxed to Cl* + H*.", "Another path has a saddle in rev-vdW-DF2, at +0.13 eV from this top."], "doubts": ["Some of these results are doubtful; see the notes after them."], "notes_on_the_results": {"doubts": ["No minimum was found for HCl on this face, so the barrier leaves out the products. With HCl as a gas they lie 1.46 eV above the reactants in rev-vdW-DF2, and 0.30 eV above this top, so freeing it takes at least that much more."]}, "run_times": ["a search for a fragment's poses with the learned potential PET-MAD (51 atoms): 102 s on 16 vCPUs (AMD EPYC).", "a search for a step's saddles with the learned potential PET-MAD (52 atoms): 2,864 s on 16 vCPUs (Intel Xeon).", "rev-vdW-DF2 search for a saddle and its ends in our DFT code, with the learned potential PET-MAD choosing the steps, 2 runs (52 atoms): 1,007 to 1,158 s each on 16 vCPUs (AMD EPYC, Intel Xeon).", "rev-vdW-DF2 relaxation of a slab in our DFT code (48 atoms): 69 s on 16 vCPUs (Intel Xeon).", "rev-vdW-DF2 single point on a slab in our DFT code, with a search for lower electronic states, 3 runs (48 to 52 atoms): 25 to 353 s each on 16 vCPUs (Intel Xeon).", "r²SCAN+rVV10 single point on a slab in our DFT code, with a search for lower electronic states, 2 runs (48 to 52 atoms): 90 to 209 s each on 16 vCPUs (AMD EPYC, Intel Xeon).", "optB88-vdW single point on a slab in our DFT code, with a search for lower electronic states, 2 runs (48 to 52 atoms): 39 to 50 s each on 16 vCPUs (AMD EPYC).", "RPBE single point on a slab in our DFT code, with a search for lower electronic states, 2 runs (48 to 52 atoms): 24 to 59 s each on 16 vCPUs (AMD EPYC, Intel Xeon).", "searches for saddles and their ends with a learned potential, and not DFT (52 atoms): 45 s on one shared H100.", "rev-vdW-DF2 force constants of an adsorbate by finite differences in our DFT code (52 atoms): 234 s on 16 vCPUs (AMD EPYC)."]}